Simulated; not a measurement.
{"property": "hyperfine couplings of a paramagnetic defect, as ESR and ENDOR would see them", "host": "zinc-blende InP", "formula": "InP", "defect": "Cd on a site of In next to a vacancy of P", "symbol": "Cd_In–v_P", "charge": 1, "spin_S": "1/2", "method": "Every coupling is calculated by DFT, and not measured, in the plane-wave PAW program VASP 6.6.1 (a patched build), with the tensors as in Szász, Hornos, Marsman and Gali (Phys. Rev. B 88, 075202). Each is under its method's name: the screened hybrid HSE06; DD-PBE0, an unscreened hybrid with a share of 1/ε∞ = 0.103 of exact exchange (with ε∞ from r²SCAN in our DFT code); the meta-GGA r²SCAN; or the GGA PBEsol. With less exact exchange a trapped carrier tends to spread further. The cell has 216 sites, on r²SCAN's lattice from our DFT code, with one mean-value k-point, a cutoff of 400 eV and the PAW files Cd_GW, In and P_GW. The starting structure and the spin came from an earlier search over sites, shapes and spins, in r²SCAN and HSE06 in our DFT code. HSE06 relaxed it at that spin, aiming at forces under 0.05 eV/Å. Each method was then made self-consistent at that one structure and spin, from HSE06's orbitals. To show the one k-point's error, which is probably smaller in the hybrids, PBEsol was also run on a 2×2×2 Monkhorst–Pack mesh. It leaves out the frozen core's polarisation at Cd, In and P. No quadrupole coupling is given for In, as the field gradient there depends too much on the PAW file or on spin–orbit coupling. The calculation is scalar-relativistic, with no spin–orbit coupling, and so has no g shift and no orbital term. It has no vibrations either. Nuclear spins, moments and abundances are from EasySpin's table, after Stone (IAEA INDC(NDS)-0658 and 0650).", "lab_check": "For nuclei other than transition-metal guests' own, the method passed its check against 73 measured couplings of 45 centres: HSE06's median error in a coupling's size was 7%, with 65 within 30%. DD-PBE0's was 7%, r²SCAN's 10% and PBEsol's 19%. HSE06's median error in 16 measured quadrupole couplings' sizes was 8%, and 58 of 71 centres had the point group of their source's model. Signs weren't checked, and many of the measured values were read from abstracts or from others' tables. Another 8 measured centres have no finished calculation.", "known_error": "In tests in HSE06 on a few centres, the largest coupling of the atom with the most spin changed by up to 7% in a cell twice as large (5 centres, in SiC, AlN, Si₃N₄ and HfO₂), by up to 3% with a higher cutoff and finer grids (9 centres), and by under 1% when relaxed further (10). In the first two of those tests, weaker couplings changed by up to 11% and 6%. All of those were at the Γ point. For five more centres in smaller cells of InGaZnO₄, In₂O₃ and ZnO, three of them at a mean-value point, the higher cutoff and finer grids changed none by over 4%. In narrower gaps the spin reaches further, and the errors are larger: for Se⁺ in Si, in PBEsol, 512 sites on a mesh changed the nearest Si's coupling by about 20%, and a weaker one by over a factor of two. Each PAW file was tested on a few small radicals or free ions, against all-electron X2C in PySCF in the same functional, with the coupling's operator by our own code. Each isotope below has VASP's error in a for the worst test with s-like spin, and for the worst with pure p or d spin, whose a comes from polarisation alone, where there was such a test. Those errors are percentages of the all-electron HSE06 value, and a positive one lies on the side away from zero. With p or d spin, much of r²SCAN's and PBEsol's difference from HSE06 in a is this error in the core's treatment, so b and the atoms' spins compare the functionals more fairly. The field gradients weren't tested in that way. Quadrupole couplings of B, Zn, Ga, Ge and In may be somewhat off. Searching 61 defects again, with three times the random moves, found a lower state at 7 of their 183 stable charges (4%).", "definitions": "Couplings are for H = S·A·I, with the state's whole spin S, and include the sign of the isotope's magnetic moment. The isotropic part a is the contact term. The axial part b is half of the dipolar principal value of largest size, so an axial tensor has a + 2b along its axis and a − b across it. At g = 2, 28.0 MHz splits a line by 1 mT. Vzz is the electric field gradient's principal value of largest size, and η is |Vxx − Vyy|/|Vzz|. In the methods other than HSE06, b and Vzz are from the principal values whose axes lie nearest to HSE06's. An atom's spin is the net spin, in electrons, of all the space that is nearer to it than to any other atom, so a vacancy's is shared among its neighbours. The parts by angular momentum are those within its PAW sphere, which misses much of a diffuse orbital and can take in some of a neighbour's. Places are in Å from the defect's middle. They and the axes are in the Cartesian frame of the primitive cell below. A small v is a vacancy.", "notes": ["In the search this charge was never the lowest, at any Fermi level in the gap, so it would be seen only out of equilibrium, as after light or irradiation."], "structure_in_HSE06": {"in_words": "One Cd lies 0.40 Å from a 4-fold site of In, with 3 P at 2.49 to 2.50 Å. A 4-fold site of P is empty, 2.96 Å from the Cd.", "atoms_as_element_x_y_z_spin": ["Cd 0.85 -0.85 0.86 0.04", "P -0.89 -2.12 2.11 0.01", "P 2.12 0.89 2.11 0.01", "P 2.11 -2.11 -0.89 0.00", "In -2.36 2.36 0.64 0.31", "In 0.79 2.52 -2.50 0.14", "In -2.52 -0.80 -2.50 0.14"]}, "spin_on_all_atoms_by_element": {"HSE06": {"Cd": 0.04, "In": 0.67, "P": 0.28}, "DD-PBE0": {"Cd": 0.04, "In": 0.65, "P": 0.31}, "r²SCAN": {"Cd": 0.04, "In": 0.65, "P": 0.32}, "PBEsol": {"Cd": 0.04, "In": 0.64, "P": 0.32}, "PBEsol on the mesh": {"Cd": 0.04, "In": 0.63, "P": 0.33}}, "isotopes": {"¹¹¹Cd": {"I": "1/2", "γ/2π_MHz/T": -9.069, "natural_abundance_percent": 12.8, "tests_on_radicals": {"with s-like spin": {"all_electron_a_in_HSE06_MHz": -3658, "VASP's_error_percent": {"HSE06": -2, "r²SCAN": -4, "PBEsol": 2}}, "VASP's_error_in_b_in_HSE06_percent": 3}}, "¹¹⁵In": {"I": "9/2", "γ/2π_MHz/T": 9.386, "Q_barn": 0.77, "natural_abundance_percent": 95.71, "tests_on_radicals": {"with s-like spin": {"all_electron_a_in_HSE06_MHz": 3007, "VASP's_error_percent": {"HSE06": -1, "r²SCAN": 1, "PBEsol": 4}}, "with pure p spin": {"all_electron_a_in_HSE06_MHz": -489, "VASP's_error_percent": {"HSE06": 8, "r²SCAN": 53, "PBEsol": 2}}, "VASP's_error_in_b_in_HSE06_percent": 2}}, "³¹P": {"I": "1/2", "γ/2π_MHz/T": 17.251, "natural_abundance_percent": 100.0, "tests_on_radicals": {"with s-like spin": {"all_electron_a_in_HSE06_MHz": 1159, "VASP's_error_percent": {"HSE06": 2, "r²SCAN": -4, "PBEsol": 3}}, "with pure p spin": {"all_electron_a_in_HSE06_MHz": 131, "VASP's_error_percent": {"HSE06": 14, "r²SCAN": -21, "PBEsol": 31}}, "VASP's_error_in_b_in_HSE06_percent": -1}}}, "about_the_shells": "No symmetry was imposed on the runs. The approximate point group has those of the crystal's operations that keep the nearby atoms within 0.07 Å (0.2 Å in a flexible network, if its bonds match), and the main spins and their couplings within 15%, in HSE06 or on a mesh if one was run. Spins and tensors are averaged over it, since the supercell and its k-point often have less symmetry than the defect. Where they split like nuclei by more than that, the group found is too low. A shell is the nuclei of one element that lie about as far from the defect's middle and whose principal values match within about 5% of the largest, by symmetry or by chance. Its values are their mean, and its place, neighbours and axis are those of one of them. Only the defect's own atoms, those with the most spin and the most strongly coupled are given, and none that lies nearly as close to the defect's image in the next cell. The values are for one frozen structure, whose spin can be gathered on fewer atoms than ESR finds. A real centre that hops or tunnels between like distortions shows their average, and one on another of the host's sites may differ.", "approximate_point_group": "Cs", "shells": [{"nucleus": "¹¹¹Cd", "count": 1, "role": "the defect's own", "place_Å": "0.85 -0.85 0.86", "from_the_nearest_atom_with_the_most_spin_Å": 4.55, "neighbours": "3 P at 2.49 to 2.50 Å", "spin_on_each_atom": {"HSE06": 0.042, "DD-PBE0": 0.04, "r²SCAN": 0.037, "PBEsol": 0.041, "PBEsol on the mesh": 0.045}, "spin_in_its_sphere_in_HSE06": {"p": 0.004, "d": 0.001}, "isotropic_a_MHz": {"PBEsol": -7.22, "PBEsol on the mesh": -4.92}, "axial_b_MHz": {"HSE06": -4.76, "DD-PBE0": -4.93, "r²SCAN": -4.59, "PBEsol": -5.22, "PBEsol on the mesh": -6.28}, "principal_values_in_HSE06_MHz": [7.54, 7.36, -6.82], "axis_of_b_in_HSE06": "0.57 -0.57 0.59"}, {"nucleus": "¹¹⁵In", "count": 1, "role": "the one with the most spin in HSE06", "place_Å": "-2.36 2.36 0.64", "neighbours": "3 P at 2.54 to 2.55 Å", "spin_on_each_atom": {"HSE06": 0.313, "DD-PBE0": 0.289, "r²SCAN": 0.298, "PBEsol": 0.266, "PBEsol on the mesh": 0.267}, "spin_in_its_sphere_in_HSE06": {"s": 0.036, "p": 0.143, "d": 0.004}, "isotropic_a_MHz": {"HSE06": 779, "DD-PBE0": 704, "r²SCAN": 736, "PBEsol": 634, "PBEsol on the mesh": 629}, "axial_b_MHz": {"HSE06": 82.4, "DD-PBE0": 78.5, "r²SCAN": 83.3, "PBEsol": 72.8, "PBEsol on the mesh": 73.0}, "principal_values_in_HSE06_MHz": [944, 697, 696], "axis_of_b_in_HSE06": "-0.57 0.57 0.58"}, {"nucleus": "¹¹⁵In", "count": 2, "place_Å": "0.79 2.52 -2.50", "from_the_nearest_atom_with_the_most_spin_Å": 4.45, "neighbours": "3 P at 2.51 to 2.52 Å", "spin_on_each_atom": {"HSE06": 0.142, "DD-PBE0": 0.141, "r²SCAN": 0.138, "PBEsol": 0.14, "PBEsol on the mesh": 0.137}, "spin_in_its_sphere_in_HSE06": {"s": 0.006, "p": 0.059, "d": 0.003}, "isotropic_a_MHz": {"HSE06": 86.4, "DD-PBE0": 87.1, "r²SCAN": 81.3, "PBEsol": 92.0, "PBEsol on the mesh": 79.1}, "axial_b_MHz": {"HSE06": 34.2, "DD-PBE0": 35.9, "r²SCAN": 35.8, "PBEsol": 37.2, "PBEsol on the mesh": 35.9}, "principal_values_in_HSE06_MHz": [155, 52.7, 51.7], "axis_of_b_in_HSE06": "-0.56 -0.58 0.58"}, {"nucleus": "¹¹⁵In", "count": 2, "place_Å": "-5.28 2.33 3.57", "from_the_nearest_atom_with_the_most_spin_Å": 4.13, "neighbours": "4 P at 2.55 to 2.58 Å", "spin_on_each_atom": {"HSE06": 0.01, "DD-PBE0": 0.01, "r²SCAN": 0.009, "PBEsol": 0.01, "PBEsol on the mesh": 0.009}, "spin_in_its_sphere_in_HSE06": {"s": 0.003, "p": 0.006, "d": 0.002}, "isotropic_a_MHz": {"HSE06": 65.1, "DD-PBE0": 63.7, "r²SCAN": 62.0, "PBEsol": 64.1, "PBEsol on the mesh": 52.9}, "axial_b_MHz": {"HSE06": 4.17, "DD-PBE0": 4.08, "r²SCAN": 4.31, "PBEsol": 3.82, "PBEsol on the mesh": 3.84}, "principal_values_in_HSE06_MHz": [73.4, 61.5, 60.3], "axis_of_b_in_HSE06": "-0.46 0.79 0.41"}, {"nucleus": "³¹P", "count": 1, "place_Å": "-3.81 3.81 -0.88", "from_the_nearest_atom_with_the_most_spin_Å": 2.54, "neighbours": "4 In at 2.54 to 2.58 Å", "spin_on_each_atom": {"HSE06": 0.047, "DD-PBE0": 0.047, "r²SCAN": 0.049, "PBEsol": 0.045, "PBEsol on the mesh": 0.044}, "spin_in_its_sphere_in_HSE06": {"s": 0.002, "p": 0.022, "d": 0.001}, "isotropic_a_MHz": {"HSE06": 41.4, "r²SCAN": 46.6, "PBEsol": 27.9, "PBEsol on the mesh": 29.8}, "axial_b_MHz": {"HSE06": 15.1, "DD-PBE0": 15.4, "r²SCAN": 16.0, "PBEsol": 14.6, "PBEsol on the mesh": 14.0}, "principal_values_in_HSE06_MHz": [71.7, 27.3, 25.4], "axis_of_b_in_HSE06": "-0.67 0.67 -0.32"}, {"nucleus": "¹¹⁵In", "count": 1, "place_Å": "-5.29 5.29 0.63", "from_the_nearest_atom_with_the_most_spin_Å": 4.14, "neighbours": "4 P at 2.55 to 2.58 Å", "spin_on_each_atom": {"HSE06": 0.01, "DD-PBE0": 0.01, "r²SCAN": 0.01, "PBEsol": 0.01, "PBEsol on the mesh": 0.01}, "spin_in_its_sphere_in_HSE06": {"s": 0.002, "p": 0.006, "d": 0.003}, "isotropic_a_MHz": {"HSE06": 53.5, "DD-PBE0": 50.1, "r²SCAN": 48.4, "PBEsol": 47.3, "PBEsol on the mesh": 53.7}, "axial_b_MHz": {"HSE06": 4.72, "DD-PBE0": 4.61, "r²SCAN": 4.81, "PBEsol": 4.31, "PBEsol on the mesh": 4.3}, "principal_values_in_HSE06_MHz": [63.0, 49.4, 48.3], "axis_of_b_in_HSE06": "-0.48 0.48 0.73"}, {"nucleus": "³¹P", "count": 2, "place_Å": "-3.79 0.83 2.09", "from_the_nearest_atom_with_the_most_spin_Å": 2.55, "neighbours": "4 In at 2.55 to 2.58 Å", "spin_on_each_atom": {"HSE06": 0.033, "DD-PBE0": 0.033, "r²SCAN": 0.034, "PBEsol": 0.032, "PBEsol on the mesh": 0.034}, "spin_in_its_sphere_in_HSE06": {"s": 0.002, "p": 0.014, "d": 0.001}, "isotropic_a_MHz": {"HSE06": 32.7, "DD-PBE0": 27.6, "r²SCAN": 36.4, "PBEsol": 23.9, "PBEsol on the mesh": 22.0}, "axial_b_MHz": {"HSE06": 10.0, "DD-PBE0": 10.2, "r²SCAN": 10.5, "PBEsol": 9.41, "PBEsol on the mesh": 10.4}, "principal_values_in_HSE06_MHz": [52.7, 23.6, 21.8], "axis_of_b_in_HSE06": "-0.67 -0.30 0.68"}, {"nucleus": "¹¹⁵In", "count": 2, "place_Å": "3.60 5.30 -2.34", "from_the_nearest_atom_with_the_most_spin_Å": 7.28, "neighbours": "4 P at 2.55 to 2.59 Å", "spin_on_each_atom": {"HSE06": 0.005, "DD-PBE0": 0.005, "r²SCAN": 0.004, "PBEsol": 0.005, "PBEsol on the mesh": 0.005}, "spin_in_its_sphere_in_HSE06": {"s": 0.001, "p": 0.002, "d": 0.001}, "isotropic_a_MHz": {"PBEsol": 37.9, "PBEsol on the mesh": 26.0}, "axial_b_MHz": {"HSE06": 1.81, "DD-PBE0": 1.86, "r²SCAN": 1.96, "PBEsol": 1.79, "PBEsol on the mesh": 1.76}, "principal_values_in_HSE06_MHz": [34.7, 29.5, 29.0], "axis_of_b_in_HSE06": "-0.38 -0.46 0.80"}], "agreement_between_methods": {"about": "Each is against HSE06. The overlap is 1 − Σ|s − s′|/Σ(|s| + |s′|) over all atoms, and is 1 where their spins are the same. The counts and the mean are over the shells above that have a principal value of 5 MHz or more in HSE06, and the mean is of the changes' sizes, in the principal value whose axis lies nearest to that of HSE06's largest.", "DD-PBE0": {"overlap_of_the_atoms'_spins": 0.97, "shells_with_the_same_sign_of_a": "7 of 8", "same_strongest_shell": true, "mean_change_in_the_largest_principal_value_percent": 11}, "r²SCAN": {"overlap_of_the_atoms'_spins": 0.97, "shells_with_the_same_sign_of_a": "8 of 8", "same_strongest_shell": true, "mean_change_in_the_largest_principal_value_percent": 5}, "PBEsol": {"overlap_of_the_atoms'_spins": 0.94, "shells_with_the_same_sign_of_a": "7 of 8", "same_strongest_shell": true, "mean_change_in_the_largest_principal_value_percent": 28}}, "host_crystal": {"space_group": "F-43m", "primitive_cell_Å": ["2.9534 -2.9534 0.0000", "-2.9534 0.0000 -2.9533", "2.9534 2.9534 0.0000"], "supercell_matrix": [[-3, -6, -3], [-3, 0, 3], [-3, 0, -3]], "nearest_image_Å": 17.7}, "run_times": ["a rough start in PBEsol or PBEsol+U, an HSE06 relaxation, and the couplings in HSE06 and then in the three other methods, and in PBEsol on a mesh, in VASP (215 atoms): 19,994 s on 32 vCPUs (AMD EPYC)."]}